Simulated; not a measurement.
{"formula": "ZnGeN2", "space_group": "P2_1/c", "property": "Seebeck coefficient against doping and temperature", "of": {"carriers": "electrons"}, "method": {"name": "Boltzmann equation at a constant relaxation time, on HSE06's bands with spin–orbit coupling, as our own script fitted them to its levels and r²SCAN's", "program": "The DFT code and BoltzTraP2 26.3.1", "known_error": "In our only tests with gaps over 1 eV in r²SCAN, on three oxides and TiCoSb, whose gaps reach 2.2 eV, it fell short of all 14 measured coefficients, typically by a third."}, "notes": ["BoltzTraP2 interpolated the bands from 204 k-points that symmetry leaves distinct, and misses further points near the edges by about 1 meV.", "Each mass is that of one parabolic band with as many electrons and the same conductivity or Seebeck coefficient.", "The values without an axis are for grains of all orientations side by side. In so low a symmetry the axes are the conductivity's principal ones, which are found anew at each doping and temperature.", "While one sign of carrier conducts, the coefficient depends on how the relaxation time changes with energy, and not on its length. The second set of values has scattering in proportion to the density of states, which in doped crystals missed measurements by more, nearly always falling short, and sometimes had the wrong sign.", "The highest power factor is sought among the dopings of 10¹⁷ to 10²¹ per cm³ that give the coefficient the carriers' own sign, and leave the Fermi level within 0.5 eV of the gap.", "Doping only moves the Fermi level in the static crystal's bands, which is crude at 10²¹ per cm³. Phonon drag and polarons are left out, and whether the crystal can be so doped or so heated isn't calculated.", "The remaining notes are on the crystal's structure and ground state.", "The gap in r²SCAN is typically 20 to 30% too narrow, by our tests."], "caution": "Some of these results are doubtful; see the notes after them.", "structure": {"cell": {"a": 5.477, "b": 6.381, "c": 5.47, "beta": 91.22}, "sites": [["Zn", "4e", 0.1751, 0.1325, 0.4063], ["Ge", "4e", 0.3327, 0.6373, 0.4156], ["N", "4e", 0.2038, 0.6468, 0.101], ["N", "4e", 0.3206, 0.1218, 0.0766]], "relaxed_in": "r²SCAN", "starting_structure": "a calculated one from the Alexandria database"}, "values": {"net_doping_per_cm3": [1e+18, 1e+19, 1e+20, 1e+21], "seebeck_coefficient_microvolt_per_K": {"300 K": [-304, -129, -34, null], "600 K": [-394, -205, -66, null], "900 K": [-448, -255, -96, null]}, "seebeck_coefficient_with_scattering_by_density_of_states_microvolt_per_K": {"300 K": [-255, -92, -16, null], "600 K": [-343, -158, -35, null], "900 K": [-395, -204, -55, null]}, "seebeck_coefficient_by_axis_microvolt_per_K": {"best conducting": {"300 K": [-305, -129, -34, null], "600 K": [-395, -205, -67, null], "900 K": [-449, -256, -97, null]}, "second": {"300 K": [-304, -128, -34, null], "600 K": [-394, -204, -66, null], "900 K": [-448, -255, -96, null]}, "third": {"300 K": [-304, -128, -33, null], "600 K": [-394, -204, -66, null], "900 K": [-448, -255, -96, null]}}, "conductivity_over_relaxation_time_1e18_per_ohm_m_s": {"300 K": [0.12, 1.2, 10, null], "600 K": [0.12, 1.1, 10, null], "900 K": [0.11, 1.1, 9.8, null]}, "conductivity_over_relaxation_time_by_axis_1e18_per_ohm_m_s": {"best conducting": {"300 K": [0.13, 1.2, 11, null], "600 K": [0.12, 1.2, 11, null], "900 K": [0.12, 1.2, 10, null]}, "second": {"300 K": [0.12, 1.2, 9.9, null], "600 K": [0.11, 1.1, 9.7, null], "900 K": [0.11, 1.1, 9.5, null]}, "third": {"300 K": [0.12, 1.1, 9.8, null], "600 K": [0.11, 1.1, 9.7, null], "900 K": [0.11, 1.1, 9.4, null]}}, "fermi_level_above_the_conduction_band_bottom_eV": {"300 K": [-0.02, 0.06, 0.31, null], "600 K": [-0.1, 0.03, 0.31, null], "900 K": [-0.21, -0.02, 0.29, null]}, "conductivity_mass_in_electron_masses": {"300 K": [0.23, 0.24, 0.28, null], "600 K": [0.24, 0.25, 0.28, null], "900 K": [0.25, 0.26, 0.29, null]}, "seebeck_mass_in_electron_masses": {"300 K": [0.23, 0.23, 0.24, null], "600 K": [0.23, 0.23, 0.24, null], "900 K": [0.23, 0.24, 0.25, null]}, "highest_power_factor_over_relaxation_time_1e10_W_per_m_K2_s": {"300 K": 1.9, "600 K": 5.4, "900 K": 9.6}, "doping_at_that_power_factor_per_cm3": {"300 K": 1e+19, "600 K": 3e+19, "900 K": 5e+19}, "seebeck_coefficient_at_that_power_factor_microvolt_per_K": {"300 K": -131, "600 K": -134, "900 K": -136}, "gap_of_these_bands_eV": 3.03}, "ground_state": {"method": "r²SCAN", "program": "dft", "energy_above_hull_meV_per_atom": 81, "magnetic_order": "none"}, "notes_on_the_results": {"notes": ["The bands are r²SCAN's, corrected by a fit to HSE06's own levels at 40 k-points. Near the edges the fit misses a point that is left out of it by about 4 meV, on average.", "The bands have a gap of 3.03 eV, against a gap of 2.06 eV in r²SCAN with spin–orbit coupling.", "Within 0.3 eV of their bottom, the conduction bands have minima at Γ (one valley).", "A null Seebeck coefficient at one doping is where the Fermi level would lie over 0.5 eV beyond the gap, which wasn't calculated.", "The remaining notes are on the crystal's structure and ground state.", "The crystal lies 81 meV per atom above another structure of this formula, a measured one (COD 1528213) in space group Pna2_1."]}, "run_times": {"this_property": ["r²SCAN+SOC single point with band energies, 5 runs (16 atoms, 54 k-points): from 20 s (bands at 10 k-points) to 43 s (bands at 100 k-points) on 16 vCPUs (Intel Xeon), summing to 2.8 min.", "Gaussian-process model of a hybrid's correction to the bands, 3 runs: 1 s each on 4 vCPUs (Intel Xeon), summing to 3 s.", "HSE06+SOC single point with band energies, 3 runs (16 atoms, 3×3×3 k-mesh, light settings): from 2.0 min to 2.7 min (both of those: bands at 9 k-points) on 16 vCPUs (Intel Xeon), summing to 7.3 min.", "BoltzTraP2, band interpolation and Boltzmann transport (16 atoms, 8 bands, 204 irreducible k-points): 5 s on 4 vCPUs (Intel Xeon).", "BoltzTraP2, band interpolation and search for valleys (16 atoms, 8 bands, 204 irreducible k-points): 3 s on 4 vCPUs (Intel Xeon).", "Together these used 2.7 vCPU-hours."]}}